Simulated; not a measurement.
{"property": "capture of carriers at a defect's level", "host": "zinc-blende GaAs", "formula": "GaAs", "space_group": "F-43m", "defect": "O on a site of As next to O on a site of As", "symbol": "O_As–O_As", "level": "(+2/+1)", "method": "Every value is calculated by DFT, and not measured, in our plane-wave PAW DFT code. Each is under its method's name: the screened hybrid HSE06; DD-r²SCAN, which is r²SCAN with a share of 1/ε∞ = 0.086 of unscreened exact exchange; the middle-range hybrid HISS; or plain r²SCAN, whose gap is too narrow. The cell has 216 sites, on r²SCAN's lattice, with one mean-value k-point and smooth cutoffs centred on 510 eV (HSE06 and HISS) and 540 eV (DD-r²SCAN and r²SCAN). The defect's runs and the band edges take large frozen cores for As. Each charge's start came from a search of many sites, shapes and spins in r²SCAN and HSE06, on an earlier build. HSE06 relaxed those starts. To find two states that a downhill path joins, one charge's structure is then given the other charge and relaxed. Each method relaxed both states at those spins, and followed each along the line through the minima, with closed shells kept unpolarised. Lower electronic states were searched for at both minima's structures, and not at the other points. The points take a looser SCF tolerance than the default, which moved a test's energy by under 0.2 meV. Where the carrier leaves its orbital on the defect, the difference of the two curves is extended as a straight line. Levels have Kumagai and Oba's correction (Phys. Rev. B 89, 195205), and count from that method's own band edges. The ions beyond the cell are added, as a second vibration that a point charge displaces, to the relaxation energies, Huang–Rhys factors, light, barriers and cross-sections. Cross-sections follow Alkauskas, Yan and Van de Walle (Phys. Rev. B 90, 075202), on each method's anharmonic curves. All take HSE06's electron–phonon coupling with the bands within 26 meV of the edge, uncorrected for the cell's charge, and a point charge's Sommerfeld factor at HSE06's harmonic mean mass. That analysis is by our own code. There is no spin–orbit coupling, dispersion term, vibrational entropy or narrowing of the gap by vibrations.", "lab_check": {"result": "This kind missed most of the marks that were set before it was compared with measurements. Only its levels passed. The figures are HSE06's, mostly for Si, Ge and GaN, and no gate oxide or silicon nitride was checked.", "levels": "Passed in HSE06 and DD-r²SCAN, and missed in the other two. 55 of 57 were found, and missed by 0.13 eV on average (10% of the gap), and by up to 0.67. DD-r²SCAN's missed by 0.13, HISS's by 0.18 and r²SCAN's by 0.28. Differences within a host missed by 0.14 eV, which is 90% of their mean size, though those over 0.2 eV had the right sign in 93% of pairs. The only three in oxides (Ga₂O₃ and ZnO) were all about 0.4 eV too shallow (34 to 71% of their depth). HSE06's gaps of GaN and AlN are 8% too narrow, and the other hybrids' 5 to 16% too wide. Oxides' gaps may be further off.", "relaxation_energies": "Missed. 20 were too large by 0.17 eV on average (53% of the measured mean), as an offset and not a factor, and the other hybrids' were larger still. In GaN about 0.07 eV of that comes from how the measured ones are defined. Changes within a host were good to 28%, and those over 0.1 eV had the right sign in 96% of pairs. Ten phonon energies were 37% too low, largely as they leave out the ions beyond the cell.", "light": "Missed. All 16 energies were too low, by 0.45 eV on average (17%; DD-r²SCAN's missed by 12% and HISS's by 11%) and by up to 1.3 in ZnO, though changes over 0.2 eV within a host all had the right sign. Ten widths in GaN were within 11% on average, but their order was unreliable.", "cross_sections": "Missed badly. 30 of 44 got a value. The 16 that release under three times their relaxation energy were off by a median factor of 10, and by up to 10⁵. The other 14 were off by a median factor of about 6,000, and by up to 10¹⁰ or more, nearly all too low, as were all 7 at attractive centres.", "barriers": "Missed. The cross-sections' own had a value for only 11, which missed by 0.02 eV on average, or as much as their size. Of the 16 classical barriers on the curves, 8 were under 0.1 eV, and the rest were 0.12 to 2.3 eV. So a high barrier or a small cross-section here doesn't show that the real capture is slow."}, "known_error": "A random sample, of 69 levels of 25 defects, was repeated in HSE06 in a cell about twice as large, at one k-point. In gaps over 2 eV the levels moved by 0.3% of the gap on average, the relaxation energies by 1.5% of their mean and the barriers by 5% of theirs. In narrower gaps those were 1.3%, 7% and 27%, the last mostly in a few cases. Cross-sections typically moved under twofold, but at worst by over 10⁵ (in Ge). By the later, fuller set of those repeats, about one in nine distances between the minima, and one in seven Huang–Rhys factors, moved by 10% or more. Searching 26 crossings in all coordinates changed their barriers by about 20% of their mean, and lowered 5 by over 0.1 eV. In a small cell, VASP's HSE06 repeated 172 sums of the two relaxation energies to 0.3% of their mean in the wider gaps, and to 0.5% in the narrower. In one more it ended in another electronic state, and was 55% higher. A barrier that rests on an extended curve is rough. Searching 61 defects again, with three times the random moves, found a lower state at 7 of their 183 stable charges (4%).", "definitions": "Q is the mass-weighted distance along the straight line from the higher charge's minimum (x = 0) to the lower's (x = 1). A charge's relaxation energy is its energy at the other's structure above its own minimum. Its phonon energy is from the cell's curvature along Q about that minimum, and its Huang–Rhys factor counts the phonons in its relaxation. A barrier on the curves is the least classical energy at which the two states meet, with the carrier at its band's edge. Tunnelling or a crossing off the line can make a real activation energy far lower, and a repulsive centre's field adds to it. Marcus's is (released − λ)²/4λ, for the mean relaxation energy λ, where the two are within twofold. A capture is inverted if it releases more than the final charge's relaxation energy. Light's energies are vertical ones, between the level and that band's edge. They're given where they lie in the gap and both charges keep the carrier on the defect, and don't show that it glows. A width is at half height, for a Gaussian. It takes one vibration along the line for all those in the cell, and so is narrower than they would give wherever soft and stiff ones both take part. A cross-section is for direct capture by many phonons alone, into one final structure, and is the coefficient over √(3kT/m), with the density-of-states mass. It leaves out capture through excited or hydrogen-like states, other vibrations, Auger capture and light, so a real one can be far larger. The carrier is taken to be in its band, though many oxides trap holes by themselves. A host's atom between the sites, with an empty site beside it, has sometimes just swung aside by about 1 Å, with its bonds whole. A small v is a vacancy.", "notes_with_values_in_HSE06_unless_they_name_another_method": ["Some of these results are doubtful; see the notes after them."], "band_gap_eV": {"HSE06": 1.35, "DD-r²SCAN": 1.35, "HISS": 1.72, "r²SCAN": 0.96}, "level_above_valence_band_eV": {"HSE06": 0.4, "DD-r²SCAN": 0.35, "HISS": 0.59, "r²SCAN": 0.14}, "distance_between_the_minima_u½Å": {"HSE06": 6.78, "DD-r²SCAN": 6.87, "HISS": 6.5, "r²SCAN": 7.21}, "longest_move_of_an_atom_Å": {"HSE06": 0.58, "DD-r²SCAN": 0.59, "HISS": 0.56, "r²SCAN": 0.63}, "part_of_each_relaxation_energy_from_ions_beyond_the_cell_eV": 0.01, "states": [{"charge": 2, "net_spin_μB": 0, "structure_in_HSE06": "One O lies 0.52 Å from a 4-fold site of As, with 3 Ga at 2.00 Å. One O lies 0.43 Å from a 4-fold site of As, with 3 Ga at 1.89 to 2.08 Å. Those two atoms are 4.07 Å apart.", "relaxation_is_a_rough_one_from_an_extended_curve_in": "DD-r²SCAN and r²SCAN", "relaxation_energy_eV": {"HSE06": 0.75, "DD-r²SCAN": 0.77, "HISS": 0.88, "r²SCAN": 0.75}, "phonon_energy_meV": {"HSE06": 13, "DD-r²SCAN": 13, "HISS": 14, "r²SCAN": 12}, "Huang_Rhys_factor": {"HSE06": 58.0, "DD-r²SCAN": 59.0, "HISS": 63.0, "r²SCAN": 60.0}}, {"charge": 1, "net_spin_μB": 1, "structure_in_HSE06": "One Ga lies between the sites, with 1 O at 1.94 Å, 2 As at 2.53 Å and 1 Ga at 2.89 Å. One O lies 0.58 Å from a 4-fold site of As, with 3 Ga at 1.99 Å. One O lies 0.55 Å from a 4-fold site of As, with 3 Ga at 1.94 to 1.99 Å. A 4-fold site of Ga is empty, 1.19 Å from the Ga, 3.04 Å from the O and 2.50 Å from the O.", "relaxation_energy_eV": {"HSE06": 0.59, "DD-r²SCAN": 0.62, "HISS": 0.65, "r²SCAN": 0.57}, "phonon_energy_meV": {"HSE06": 14, "DD-r²SCAN": 13, "HISS": 15, "r²SCAN": 9}, "Huang_Rhys_factor": {"HSE06": 40.0, "DD-r²SCAN": 47.0, "HISS": 43.0, "r²SCAN": 63.0}}], "electron_capture": {"reaction": "O_As–O_As(+2) + e⁻ → O_As–O_As(+1)", "centre": "attractive", "energy_released_eV": {"HSE06": 0.95, "DD-r²SCAN": 1.0, "HISS": 1.13, "r²SCAN": 0.82}, "barrier_rests_on_an_extended_curve_in": "HSE06, DD-r²SCAN, HISS and r²SCAN", "barrier_on_the_curves_eV": {"HSE06": "0.1 to 0.2, by where the extension begins", "DD-r²SCAN": "0.1 to 0.3, by where the extension begins", "HISS": "0.1 to 0.3, by where the extension begins", "r²SCAN": "0.0 to 0.2, by where the extension begins"}, "Marcus's_barrier_eV": {"HSE06": 0.03, "DD-r²SCAN": 0.03, "HISS": 0.05, "r²SCAN": 0.01}, "emitted_light_eV": {"HSE06": 0.36, "DD-r²SCAN": 0.39, "HISS": 0.49, "r²SCAN": 0.25}, "its_width_at_0_K_eV": {"HSE06": 0.11, "DD-r²SCAN": 0.1, "HISS": 0.12, "r²SCAN": 0.09}, "no_cross_section": "No usable electron–phonon coupling was obtained."}, "hole_capture": {"reaction": "O_As–O_As(+1) + h⁺ → O_As–O_As(+2)", "centre": "repulsive", "energy_released_eV": {"HSE06": 0.4, "DD-r²SCAN": 0.35, "HISS": 0.59, "r²SCAN": 0.14}, "barrier_on_the_curves_eV": {"HSE06": 0.06, "DD-r²SCAN": 0.08, "HISS": 0.03, "r²SCAN": 0.15}, "Marcus's_barrier_eV": {"HSE06": 0.03, "DD-r²SCAN": 0.04, "HISS": 0.01, "r²SCAN": 0.1}, "absorbed_light_that_frees_the_carrier_eV": {"HSE06": 0.99, "DD-r²SCAN": 0.96, "HISS": 1.24, "r²SCAN": 0.71}, "no_cross_section": "No usable electron–phonon coupling was obtained."}, "agreement_between_methods": {"the_level_lies": {"in the gap's lower half": "HSE06, DD-r²SCAN, HISS and r²SCAN"}, "the_electron's_capture_is": {"inverted": "HSE06, DD-r²SCAN, HISS and r²SCAN"}, "the_hole's_capture_is": {"not inverted": "HSE06, DD-r²SCAN, HISS and r²SCAN"}, "range_of_λ_among_the_hybrids_as_percent_of_its_mean": 13}, "atoms_in_HSE06": {"orbital_that_takes_the_carrier": "By Löwdin's projections at x = 0.4 and one k-point, which can make like atoms differ, it has 22% on Ga7 (mostly p), 21% on Ga1 (mostly p) and 6% on O2 (mostly p), and 12% on the half of the atoms that is furthest from the defect.", "bonds_and_near_distances_that_change_most_Å_from_+2_to_+1": ["Ga7–Ga1 3.865 → 2.894", "Ga5–O2 2.075 → 1.991", "Ga6–O2 2.075 → 1.991", "Ga7–As5 2.386 → 2.465", "Ga1–As1 2.453 → 2.530", "Ga1–As2 2.453 → 2.530"], "columns": "atom | place at x = 0, in Å from the defect's middle | move to x = 1, in Å | moments at x = 0 and 1, in μB | Bader charges likewise", "nearest_atoms": ["O1 | 1.44 -1.44 -0.04 | 0.03 -0.03 -0.04 | 0.00 0.00 | -1.31 -1.31", "O2 | -1.44 1.44 0.04 | -0.03 0.03 -0.22 | 0.00 0.08 | -1.31 -1.31", "Ga1 | -0.71 0.71 1.62 | -0.41 0.41 0.08 | 0.00 0.22 | 1.10 0.92", "Ga2 | 0.04 -2.46 -1.05 | 0.00 0.00 0.00 | 0.00 0.00 | 1.07 1.08", "Ga3 | 2.46 -0.04 -1.05 | 0.00 0.00 0.00 | 0.00 0.00 | 1.07 1.08", "Ga4 | 2.45 -2.45 1.37 | 0.00 0.00 -0.01 | 0.00 0.00 | 1.07 1.08", "Ga5 | -2.86 0.38 -1.05 | 0.00 0.01 -0.08 | 0.00 0.01 | 1.03 1.07", "Ga6 | -0.38 2.86 -1.05 | -0.01 0.00 -0.08 | 0.00 0.01 | 1.03 1.07", "Ga7 | -3.44 3.44 1.96 | 0.27 -0.27 -0.02 | 0.00 0.18 | 0.77 0.64", "As1 | 1.05 1.74 2.99 | -0.07 0.01 -0.01 | 0.00 0.05 | -0.79 -0.80", "As2 | -1.74 -1.05 2.99 | -0.01 0.07 -0.01 | 0.00 0.05 | -0.79 -0.80", "As3 | -4.59 1.69 3.13 | -0.02 -0.01 0.06 | 0.00 0.07 | -0.81 -0.80", "As4 | -1.69 4.59 3.13 | 0.01 0.02 0.06 | 0.00 0.07 | -0.81 -0.80", "As5 | -4.60 4.60 0.23 | 0.12 -0.12 0.09 | 0.00 0.00 | -0.80 -0.81"]}, "curves_in_HSE06": {"columns": "x | Q in u½Å | the cell's energy in eV above its own minimum, of O_As–O_As(+2) | of O_As–O_As(+1). Brackets mark a point that the curve leaves out, as one charge's electrons are changing their state there or before it, and a dash one that wasn't obtained.", "points": ["-1.74 | -11.80 | 2.571 | –", "-1.25 | -8.50 | 1.384 | –", "-0.81 | -5.53 | 0.597 | –", "-0.40 | -2.70 | 0.143 | (0.747)", "0.00 | 0.00 | 0.000 | 0.572", "0.20 | 1.36 | 0.035 | 0.430", "0.40 | 2.71 | 0.139 | 0.278", "0.60 | 4.07 | 0.305 | 0.139", "0.80 | 5.43 | 0.517 | 0.038", "1.00 | 6.78 | (0.734) | 0.000", "1.39 | 9.43 | (0.922) | 0.172", "1.80 | 12.23 | – | 1.019", "1.87 | 12.71 | – | 1.432", "2.01 | 13.65 | – | 2.667"]}, "host_crystal": {"primitive_cell_Å": ["2.8340 -2.8341 0.0000", "-2.8340 0.0000 -2.8340", "2.8340 2.8341 0.0000"], "supercell_matrix": [[3, 6, 3], [3, 0, 3], [3, 0, -3]], "nearest_image_Å": 17, "means_over_directions_in_r²SCAN": {"optical_permittivity": 11.67, "static_permittivity": 13.6, "mean_longitudinal_optical_phonon_meV": 36}, "masses_of_one_band_and_valley_in_HSE06": {"electron": {"density_of_states": 0.061, "harmonic_mean": 0.061}, "hole": {"density_of_states": 0.58, "harmonic_mean": 0.13}}}, "notes_on_the_results": {"notes_with_values_in_HSE06_unless_they_name_another_method": ["This O_As–O_As(+2) lies 0.13 eV above the lowest that was found at that charge, and so is metastable. The level between the two charges' lowest states is at 0.54 eV from the valence band's edge.", "O_As–O_As(+1) is never the lowest charge (a negative U), by at least 0.28 eV: +2 and 0 are equal at 0.25 eV from the valence band's edge.", "In HSE06 and r²SCAN the curves leave out one or more points at or between the minima, from where the energy or slope breaks from their trend, so barriers beyond that are less sure.", "In r²SCAN an atom moves by over 0.6 Å, so one straight vibration describes the change only roughly.", "In this host bonds that should be equal can come out slightly unequal. "]}, "run_times": ["HSE06 relaxation and search for lower electronic states in our DFT code, 4 runs (216 atoms): 44 to 111 s each on one H100.", "HSE06 in our DFT code: both charges' relaxations, the points of both curves, and the searches for lower electronic states (216 atoms): 587 s on one H100.", "HSE06 relaxation of the perfect supercell, and band edges in the primitive cell, in our DFT code (216 atoms): 16 s on one H100.", "HSE06 electron–phonon couplings with the band edges in our DFT code (216 atoms): 238 s on one H100.", "DD-r²SCAN in our DFT code: both charges' relaxations, the points of both curves, and the searches for lower electronic states (216 atoms): 573 s on one H100.", "DD-r²SCAN relaxation of the perfect supercell, and band edges in the primitive cell, in our DFT code (216 atoms): 33 s on one H100.", "HISS in our DFT code: both charges' relaxations, the points of both curves, and the searches for lower electronic states (216 atoms): 523 s on one H100.", "HISS relaxation of the perfect supercell, and band edges in the primitive cell, in our DFT code (216 atoms): 32 s on one H100.", "r²SCAN in our DFT code: both charges' relaxations, the points of both curves, and the searches for lower electronic states (216 atoms): 3,844 s on 32 vCPUs (AMD EPYC 9755).", "r²SCAN relaxation of the perfect supercell, and band edges in the primitive cell, in our DFT code (216 atoms): 182 s on 32 vCPUs (Intel Xeon)."]}